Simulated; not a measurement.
{"formula": "BiAlGeO5", "space_group": "C2/c", "property": "phonon spectrum", "method": {"name": "harmonic phonons by finite displacements in r²SCAN", "program": "Our DFT code for the forces and phonopy 4.13 for the interpolation, with our own scripts for the force constants and sums", "known_error": "In our tests of r²SCAN, 11 of 136 crystals with a measured structure had an imaginary mode, and in 7 crystals whose lowest mode was at 20i to 73i cm⁻¹, VASP's lay within 9 cm⁻¹ of it."}, "notes": ["The LO–TO splitting is from Born charges and ε∞ found by perturbation theory in our DFT code with r²SCAN.", "The optical frequencies at Γ are without the shift of the longitudinal modes.", "The zone's boundary is listed only where a wave doubles the cell.", "A negative frequency is an imaginary one.", "Wavevectors q are in the reciprocal axes of the conventional cell. After ≡ comes the shortest equivalent one.", "The vibrations are calculated without spin–orbit coupling, which can shift them with such heavy atoms.", "The remaining notes are on the crystal's structure and ground state.", "With spin–orbit coupling a gap in r²SCAN is usually too narrow, so it needn't be nearer the real one than the gap without."], "caution": "Some of these results are doubtful; see the notes after them.", "structure": {"cell": {"a": 6.626, "b": 8.868, "c": 6.948, "beta": 112.59}, "sites": [["Bi", "4e", 0, 0.3092, 0.25], ["Al", "4a", 0, 0, 0], ["Ge", "4e", 0, 0.6778, 0.25], ["O", "4e", 0, 0.0676, 0.25], ["O", "8f", 0.1051, 0.205, 0.6029], ["O", "8f", 0.2002, 0.4322, 0.9319]], "relaxed_in": "r²SCAN", "starting_structure": "a calculated one from the Alexandria database"}, "values": {"has_imaginary_modes": true, "most_imaginary_frequency_cm-1": -29, "most_imaginary_at": "q = (0, 2/5, 0)", "highest_frequency_cm-1": 839, "optical_frequencies_at_gamma_cm-1": [45, 54, 91, 101, 110, 126, 128, 147, 167, 216, 222, 245, 245, 268, 273, 284, 292, 317, 325, 342, 358, 368, 371, 373, 381, 396, 409, 409, 437, 439, 442, 449, 553, 558, 586, 626, 678, 715, 721, 725, 754, 795, 806, 810, 825], "highest_longitudinal_frequency_at_gamma_cm-1": 835, "frequencies_at_zone_boundary_cm-1": {"q = (1/2, 1/2, 0)": [42, 62, 82, 83, 86, 113, 126, 144, 155, 161, 178, 183, 203, 211, 215, 251, 253, 270, 282, 292, 298, 322, 338, 340, 362, 377, 381, 387, 394, 406, 422, 428, 448, 480, 482, 556, 559, 626, 639, 702, 708, 731, 760, 769, 784, 811, 815, 832], "q = (1, 0, 0) ≡ (0, 1, 0)": [43, 44, 58, 88, 93, 118, 124, 145, 155, 186, 195, 198, 202, 210, 237, 266, 268, 270, 272, 292, 301, 318, 326, 342, 364, 369, 383, 385, 392, 402, 417, 428, 438, 464, 473, 559, 585, 621, 623, 684, 724, 754, 762, 764, 791, 810, 816, 819], "q = (1/2, 1/2, 1/2)": [44, 53, 63, 96, 112, 117, 128, 142, 142, 168, 180, 193, 208, 210, 231, 240, 254, 264, 283, 290, 294, 329, 338, 339, 368, 369, 381, 392, 395, 425, 432, 433, 437, 454, 509, 510, 567, 590, 672, 696, 721, 731, 738, 773, 792, 800, 826, 839], "q = (0, 0, 1/2)": [54, 54, 75, 75, 107, 107, 114, 114, 162, 162, 177, 177, 216, 216, 249, 249, 267, 267, 308, 308, 327, 327, 339, 339, 363, 363, 383, 383, 424, 424, 429, 429, 434, 434, 506, 506, 566, 566, 693, 693, 712, 712, 735, 735, 812, 812, 834, 834], "q = (1, 0, 1/2) ≡ (0, 1, 1/2)": [65, 65, 76, 76, 106, 106, 161, 161, 171, 171, 195, 195, 213, 213, 235, 235, 259, 259, 290, 290, 305, 305, 345, 345, 369, 369, 378, 378, 410, 410, 434, 434, 456, 456, 483, 483, 580, 580, 680, 680, 723, 723, 769, 769, 793, 793, 831, 831]}, "dispersion_cm-1": {"(ζ, 0, 0)": {"ζ = 0": [0, 0, 0, 45, 70, 91, 110, 126, 128, 143, 147, 167, 222, 225, 245, 246, 268, 284, 292, 295, 317, 326, 342, 359, 368, 373, 381, 395, 409, 409, 437, 437, 442, 449, 544, 553, 558, 586, 626, 702, 715, 721, 725, 768, 806, 810, 825, 829], "ζ = 1/2*": [48, 61, 68, 87, 98, 116, 121, 147, 163, 165, 185, 189, 195, 205, 211, 234, 258, 268, 280, 297, 320, 321, 342, 348, 350, 377, 381, 394, 400, 401, 419, 426, 430, 450, 516, 557, 577, 600, 641, 704, 714, 728, 752, 769, 791, 803, 826, 828], "ζ = 1": [43, 44, 58, 88, 93, 118, 124, 145, 155, 186, 195, 198, 202, 210, 237, 266, 268, 270, 272, 292, 301, 318, 326, 342, 364, 369, 383, 385, 392, 402, 417, 428, 438, 464, 473, 559, 585, 621, 623, 684, 724, 754, 762, 764, 791, 810, 816, 819]}, "(0, ζ, 0)": {"ζ = 0": [0, 0, 0, 45, 54, 91, 101, 110, 126, 147, 159, 167, 216, 222, 245, 245, 273, 284, 292, 317, 320, 325, 342, 358, 371, 372, 381, 396, 399, 409, 421, 437, 439, 442, 477, 558, 558, 626, 669, 678, 715, 725, 753, 770, 795, 806, 821, 825], "ζ = 1/3*": [-29, 37, 39, 62, 70, 95, 110, 112, 144, 154, 163, 176, 207, 215, 250, 252, 266, 277, 288, 308, 315, 325, 332, 355, 361, 374, 387, 392, 401, 409, 419, 440, 443, 444, 481, 555, 560, 626, 662, 679, 717, 735, 756, 765, 794, 807, 822, 824], "ζ = 1/2*": [-21, 40, 50, 70, 88, 95, 116, 123, 153, 166, 172, 184, 200, 213, 247, 256, 265, 270, 289, 298, 312, 317, 330, 352, 357, 378, 388, 389, 402, 407, 415, 439, 442, 450, 481, 555, 564, 625, 653, 680, 720, 744, 758, 761, 793, 807, 821, 822], "ζ = 1": [43, 44, 58, 88, 93, 118, 124, 145, 155, 186, 195, 198, 202, 210, 237, 266, 268, 270, 272, 292, 301, 318, 326, 342, 364, 369, 383, 385, 392, 402, 417, 428, 438, 464, 473, 559, 585, 621, 623, 684, 724, 754, 762, 764, 791, 810, 816, 819]}, "(0, 0, ζ)": {"ζ = 0": [0, 0, 0, 45, 91, 100, 110, 126, 128, 135, 147, 167, 217, 222, 245, 250, 268, 284, 292, 295, 317, 329, 342, 362, 368, 373, 381, 395, 409, 409, 415, 437, 442, 449, 496, 553, 558, 586, 626, 705, 715, 721, 725, 777, 806, 810, 825, 830], "ζ = 1/12*": [-4, 15, 27, 48, 92, 101, 109, 125, 132, 137, 148, 167, 218, 219, 247, 249, 268, 283, 292, 296, 317, 330, 341, 362, 368, 372, 380, 396, 403, 415, 415, 437, 441, 448, 496, 551, 558, 583, 630, 705, 715, 721, 725, 775, 807, 810, 826, 830], "ζ = 1/4*": [27, 40, 59, 70, 102, 103, 105, 122, 147, 150, 166, 167, 206, 221, 246, 255, 265, 279, 294, 304, 321, 331, 338, 361, 363, 367, 376, 390, 405, 419, 423, 436, 438, 446, 498, 535, 560, 574, 652, 707, 715, 719, 724, 759, 811, 811, 830, 832], "ζ = 1/2": [54, 54, 75, 75, 107, 107, 114, 114, 162, 162, 177, 177, 216, 216, 249, 249, 267, 267, 308, 308, 327, 327, 339, 339, 363, 363, 383, 383, 424, 424, 429, 429, 434, 434, 506, 506, 566, 566, 693, 693, 712, 712, 735, 735, 812, 812, 834, 834]}}, "density_of_states": {"bin_width_cm-1": 50, "percent_of_modes": [2, 8, 7, 9, 8, 8, 8, 10, 10, 3, 2, 4, 2, 3, 6, 5, 6], "percent_imaginary": "<0.1"}, "mean_frequency_cm-1": null, "zero_point_energy_meV_per_atom": null, "vibrational_entropy_J_per_K_mol_atoms": null, "isochoric_heat_capacity_J_per_K_mol_atoms": null}, "ground_state": {"method": "r²SCAN", "program": "our DFT code", "energy_above_hull_meV_per_atom": 38, "magnetic_order": "none"}, "notes_on_the_results": {"notes": ["The force constants are from frozen waves at 6 distinct wavevectors, on a superlattice that is at least 11 Å across. One more wave was calculated, where the interpolation was imaginary.", "There are imaginary modes at 1 of the 7 wavevectors that were calculated. The lowest calculated mode is 29i cm⁻¹ at q = (0, 2/5, 0). It has 45% of its kinetic energy on Bi, 34% on O and 14% on Ge. O moves furthest. So the crystal would distort at 0 K, unless zero-point motion prevents it. Heat can make such a structure stable, which harmonic phonons can't show.", "The sums over the modes don't count as values, since they need every mode to be real. With every imaginary mode taken as a real one of the same size, the sums over the zone give a mean frequency of 387 cm⁻¹, a zero-point energy of 71.9 meV per atom, and at 298 K an entropy of 19.2 and a heat capacity of 18.3 J/(K·mol of atoms).", "The dispersion's lines are in the reciprocal axes of the conventional cell, and run from Γ up to the wave that doubles the primitive cell. A point with * is interpolated, which is least sure for the lowest branches, and can make a real mode imaginary. At ζ = 0 the longitudinal modes have their shift for that direction. Here the interpolation may well make the lowest modes too soft.", "The remaining notes are on the crystal's structure and ground state.", "Another structure of this formula, one built by analogy with a form of YAlGeO₅, in space group Pbam, lies 25 meV per atom below the crystal.", "Without spin–orbit coupling, a wide gap in r²SCAN of an oxide of Bi is typically within about 10% of the measured edge of absorption."]}, "run_times": {"this_property": ["Our DFT code, r²SCAN single point, 2 runs (16 atoms): 20 s (100 k-points) and 33 s (128 k-points) on 4 vCPUs (Intel Xeon).", "Our DFT code, r²SCAN single point, 136 runs: from 7 s (16 atoms, 128 k-points) to 2.1 min (80 atoms, 20 k-points) on 16 vCPUs, summing to 69 min.", "Our DFT code, r²SCAN DFPT permittivity and Born charges with their ground state (16 atoms, 84 k-points, further k-points of its own for the field's response): 16 s on 16 vCPUs (Intel Xeon).", "phonopy, phonon spectrum and thermal properties from given force constants (16 atoms): 6 s on 4 vCPUs (AMD EPYC).", "phonopy, phonon density of states from given force constants (16 atoms): 3 s on 4 vCPUs (AMD EPYC).", "phonopy, phonon dispersion from given force constants (16 atoms): 2 s on 4 vCPUs (AMD EPYC).", "Together these used 18 vCPU-hours."]}}